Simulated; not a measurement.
{"material": "amorphous Ga₀.₈Hf₀.₂O₁.₆ on 4H-SiC", "family": "amorphous insulators on GaN and silicon carbide", "design": {"channel": "4H-SiC", "host": "Ga", "guest": "Hf", "share": 0.2, "nitrogen": 0}, "what": "one periodic stack of amorphous Ga₀.₈Hf₀.₂O₁.₆ and 4H-SiC(0001), with two interfaces", "formula": "Ga32Hf8C120H24O76Si120", "method": "Quenched from the melt with the learned potential PET-MAD, and partly relaxed in r²SCAN with the channel's inner planes held. The barriers use this stack's line-up, HSE06 edges for the channel, and dielectric-dependent PBE0 edges for the vibrating glass. The channel is two mirrored halves, whose backs are capped with hydrogen and face each other across a gap.", "check_against_measurements": {"summary": "Barriers for holes were compared with 18 photoemission values from three groups, mostly of simple oxides on GaN. A change of insulator within one group's values was 0.63 eV off, against 1.03 eV for predicting no change, but among the metal oxides alone it was hardly better than predicting no change. Barriers for electrons failed the same check (1.6 eV off, no better than no change), and oxynitrides, the interface's own dipole and the other properties are unchecked.", "properties": {"barrier for holes": {"bar": "missed, with an error in a change of 0.63 eV, where 0.5 was allowed and predicting no change gives 1.03", "least_change_taken_as_resolved": "0.65 eV"}}, "failed": {"barrier for electrons": "an error in a change of 1.63 eV, against a bar of 0.50 and 1.60 for predicting no change"}}, "known_limit": "Against 12 measured cases on GaN and SiC, ten of this method's conduction edges were within about 0.8 eV, as often high as low. MgO's was about 3 eV too low, and that of an oxide of Al and Ti 1.5 eV too high. So a change in the barrier for electrons between insulators was no better than predicting none.", "caveats": ["By our own rule, a cell is partly crystallised if its cations' strongest Bragg peak is over half a perfect crystal's. Glassy ones have 0.15 to 0.4 of it, and some lie between.", "The hybrid's gaps of these glasses can miss those of real films by about 2 eV either way. Silica's is 9.9 eV against a measured 8.9 (Afanas'ev and Stesmans, 2000), and MgO's barriers on GaN are 2.3 eV for holes and 0.1 for electrons, against a measured 1.2 and 2.8 (Supardan and colleagues, 2019)."], "quench_ps": 14.1, "partly_crystallised": false, "strongest_bragg_peak_of_the_cations": 0.359, "barriers_ev": {"electrons": -0.25, "holes": 2.189}, "r2scan_gap_at_one_k_point_ev": 2.269, "largest_force_left_ev_angstrom": 0.064, "structure_from_learned_potential": {"lattice_angstrom": [[9.228, 5.328, 0.0], [-9.228, 5.328, 0.0], [0.0, 0.0, 45.168]], "sites_fractional": [["Si", 0.0003, 0.5025, 0.6048], ["Si", 0.1699, 0.835, 0.6069], ["Si", 0.0053, 0.0011, 0.6079], ["Si", 0.1712, 0.3385, 0.6083], ["Si", 0.3349, 0.6726, 0.6083], ["Si", 0.3384, 0.1692, 0.6051], ["Si", 0.5021, 0.5026, 0.6072], ["Si", 0.6705, 0.8386, 0.6081], ["Si", 0.5039, 0.0017, 0.6052], ["Si", 0.6685, 0.3359, 0.6054], ["Si", 0.8371, 0.6667, 0.6083], ["Si", 0.8378, 0.1676, 0.6063], ["C", 0.1683, 0.669, 0.5929], ["C", 0.336, 0.0009, 0.5921], ["C", 0.1705, 0.1717, 0.5937], ["C", 0.3346, 0.5041, 0.5941], ["C", 0.5022, 0.8346, 0.5928], ["C", 0.5026, 0.3362, 0.5921], ["C", 0.6703, 0.6699, 0.5944], ["C", 0.8386, 0.0022, 0.5932], ["C", 0.6707, 0.1687, 0.5926], ["C", 0.834, 0.5011, 0.5919], ["C", 0.0029, 0.8341, 0.5935], ["C", 0.0044, 0.3353, 0.5933], ["Si", 0.1671, 0.6675, 0.5511], ["Si", 0.3334, 0.9997, 0.5506], ["Si", 0.167, 0.1679, 0.5514], ["Si", 0.3331, 0.5006, 0.5516], ["Si", 0.5002, 0.833, 0.5512], ["Si", 0.5004, 0.334, 0.5507], ["Si", 0.6675, 0.6675, 0.5519], ["Si", 0.8342, 1.0, 0.5514], ["Si", 0.6673, 0.1668, 0.5508], ["Si", 0.8332, 0.5005, 0.5506], ["Si", 0.0002, 0.8332, 0.5515], ["Si", 0.0012, 0.3333, 0.551], ["C", 0.1667, 0.5, 0.5372], ["C", 0.3333, 0.8333, 0.5372], ["C", 0.1667, 1.0, 0.5372], ["C", 0.3333, 0.3333, 0.5372], ["C", 0.5, 0.6667, 0.5372], ["C", 0.5, 0.1667, 0.5372], ["C", 0.6667, 0.5, 0.5372], ["C", 0.8333, 0.8333, 0.5372], ["C", 0.6667, 1.0, 0.5372], ["C", 0.8333, 0.3333, 0.5372], ["C", 0.0, 0.6667, 0.5372], ["C", 0.0, 0.1667, 0.5372], ["Si", 0.1667, 0.5, 0.4952], ["Si", 0.3333, 0.8333, 0.4952], ["Si", 0.1667, 1.0, 0.4952], ["Si", 0.3333, 0.3333, 0.4952], ["Si", 0.5, 0.6667, 0.4952], ["Si", 0.5, 0.1667, 0.4952], ["Si", 0.6667, 0.5, 0.4952], ["Si", 0.8333, 0.8333, 0.4952], ["Si", 0.6667, 1.0, 0.4952], ["Si", 0.8333, 0.3333, 0.4952], ["Si", 0.0, 0.6667, 0.4952], ["Si", 0.0, 0.1667, 0.4952], ["C", 0.1667, 0.6667, 0.4813], ["C", 0.3333, 0.0, 0.4813], ["C", 0.1667, 0.1667, 0.4813], ["C", 0.3333, 0.5, 0.4813], ["C", 0.5, 0.8333, 0.4813], ["C", 0.5, 0.3333, 0.4813], ["C", 0.6667, 0.6667, 0.4813], ["C", 0.8333, 0.0, 0.4813], ["C", 0.6667, 0.1667, 0.4813], ["C", 0.8333, 0.5, 0.4813], ["C", 0.0, 0.8333, 0.4813], ["C", 0.0, 0.3333, 0.4813], ["Si", 0.1667, 0.6667, 0.4395], ["Si", 0.3333, 0.0, 0.4395], ["Si", 0.1667, 0.1667, 0.4395], ["Si", 0.3333, 0.5, 0.4395], ["Si", 0.5, 0.8333, 0.4395], ["Si", 0.5, 0.3333, 0.4395], ["Si", 0.6667, 0.6667, 0.4395], ["Si", 0.8333, 0.0, 0.4395], ["Si", 0.6667, 0.1667, 0.4395], ["Si", 0.8333, 0.5, 0.4395], ["Si", 0.0, 0.8333, 0.4395], ["Si", 0.0, 0.3333, 0.4395], ["C", 1.0, 0.5, 0.4257], ["C", 0.1667, 0.8333, 0.4257], ["C", 0.0, 0.0, 0.4257], ["C", 0.1667, 0.3333, 0.4257], ["C", 0.3333, 0.6667, 0.4257], ["C", 0.3333, 0.1667, 0.4257], ["C", 0.5, 0.5, 0.4257], ["C", 0.6667, 0.8333, 0.4257], ["C", 0.5, 1.0, 0.4257], ["C", 0.6667, 0.3333, 0.4257], ["C", 0.8333, 0.6667, 0.4257], ["C", 0.8333, 0.1667, 0.4257], ["Si", 1.0, 0.5, 0.3837], ["Si", 0.1667, 0.8333, 0.3837], ["Si", 0.0, 0.0, 0.3837], ["Si", 0.1667, 0.3333, 0.3837], ["Si", 0.3333, 0.6667, 0.3837], ["Si", 0.3333, 0.1667, 0.3837], ["Si", 0.5, 0.5, 0.3837], ["Si", 0.6667, 0.8333, 0.3837], ["Si", 0.5, 1.0, 0.3837], ["Si", 0.6667, 0.3333, 0.3837], ["Si", 0.8333, 0.6667, 0.3837], ["Si", 0.8333, 0.1667, 0.3837], ["C", 0.1667, 0.6667, 0.3698], ["C", 0.3333, 0.0, 0.3698], ["C", 0.1667, 0.1667, 0.3698], ["C", 0.3333, 0.5, 0.3698], ["C", 0.5, 0.8333, 0.3698], ["C", 0.5, 0.3333, 0.3698], ["C", 0.6667, 0.6667, 0.3698], ["C", 0.8333, 0.0, 0.3698], ["C", 0.6667, 0.1667, 0.3698], ["C", 0.8333, 0.5, 0.3698], ["C", 0.0, 0.8333, 0.3698], ["C", 0.0, 0.3333, 0.3698], ["H", 0.1667, 0.6667, 0.3461], ["H", 0.3333, 0.0, 0.3461], ["H", 0.1667, 0.1667, 0.3461], ["H", 0.3333, 0.5, 0.3461], ["H", 0.5, 0.8333, 0.3461], ["H", 0.5, 0.3333, 0.3461], ["H", 0.6667, 0.6667, 0.3461], ["H", 0.8333, 0.0, 0.3461], ["H", 0.6667, 0.1667, 0.3461], ["H", 0.8333, 0.5, 0.3461], ["H", 0.0, 0.8333, 0.3461], ["H", 0.0, 0.3333, 0.3461], ["Si", 0.9993, 0.5032, 0.9997], ["Si", 0.1655, 0.8384, 0.0011], ["Si", 0.0012, 0.0054, 0.0006], ["Si", 0.1644, 0.3356, 0.9995], ["Si", 0.3338, 0.6714, 0.9995], ["Si", 0.3392, 0.1737, 0.0006], ["Si", 0.4988, 0.5035, 0.999], ["Si", 0.6686, 0.8381, 0.9992], ["Si", 0.5, 0.0001, 0.9994], ["Si", 0.6675, 0.3371, 0.9998], ["Si", 0.8338, 0.6695, 0.9996], ["Si", 0.8351, 0.1681, 0.9997], ["C", 0.1674, 0.671, 0.0136], ["C", 0.3354, 0.0038, 0.0137], ["C", 0.17, 0.1719, 0.0137], ["C", 0.3308, 0.5028, 0.0132], ["C", 0.4996, 0.8352, 0.0137], ["C", 0.5019, 0.3387, 0.0141], ["C", 0.6664, 0.6694, 0.013], ["C", 0.835, 0.0036, 0.0143], ["C", 0.6669, 0.1673, 0.0129], ["C", 0.8334, 0.5022, 0.0142], ["C", 0.9996, 0.8376, 0.0144], ["C", 0.9994, 0.3354, 0.0134], ["Si", 0.1669, 0.6674, 0.0556], ["Si", 0.334, 0.0006, 0.0557], ["Si", 0.1675, 0.1679, 0.0557], ["Si", 0.3328, 0.5005, 0.0554], ["Si", 0.4998, 0.8335, 0.0555], ["Si", 0.5004, 0.3346, 0.0557], ["Si", 0.6665, 0.667, 0.0551], ["Si", 0.8335, 0.0004, 0.0558], ["Si", 0.6667, 0.1664, 0.0553], ["Si", 0.8332, 0.5003, 0.0556], ["Si", 0.9996, 0.8339, 0.0559], ["Si", 0.9997, 0.3335, 0.0555], ["C", 0.1667, 0.5, 0.0696], ["C", 0.3333, 0.8333, 0.0696], ["C", 0.1667, 1.0, 0.0696], ["C", 0.3333, 0.3333, 0.0696], ["C", 0.5, 0.6667, 0.0696], ["C", 0.5, 0.1667, 0.0696], ["C", 0.6667, 0.5, 0.0696], ["C", 0.8333, 0.8333, 0.0696], ["C", 0.6667, 1.0, 0.0696], ["C", 0.8333, 0.3333, 0.0696], ["C", 0.0, 0.6667, 0.0696], ["C", 0.0, 0.1667, 0.0696], ["Si", 0.1667, 0.5, 0.1115], ["Si", 0.3333, 0.8333, 0.1115], ["Si", 0.1667, 1.0, 0.1115], ["Si", 0.3333, 0.3333, 0.1115], ["Si", 0.5, 0.6667, 0.1115], ["Si", 0.5, 0.1667, 0.1115], ["Si", 0.6667, 0.5, 0.1115], ["Si", 0.8333, 0.8333, 0.1115], ["Si", 0.6667, 1.0, 0.1115], ["Si", 0.8333, 0.3333, 0.1115], ["Si", 0.0, 0.6667, 0.1115], ["Si", 0.0, 0.1667, 0.1115], ["C", 0.1667, 0.6667, 0.1255], ["C", 0.3333, 0.0, 0.1255], ["C", 0.1667, 0.1667, 0.1255], ["C", 0.3333, 0.5, 0.1255], ["C", 0.5, 0.8333, 0.1255], ["C", 0.5, 0.3333, 0.1255], ["C", 0.6667, 0.6667, 0.1255], ["C", 0.8333, 0.0, 0.1255], ["C", 0.6667, 0.1667, 0.1255], ["C", 0.8333, 0.5, 0.1255], ["C", 0.0, 0.8333, 0.1255], ["C", 0.0, 0.3333, 0.1255], ["Si", 0.1667, 0.6667, 0.1672], ["Si", 0.3333, 0.0, 0.1672], ["Si", 0.1667, 0.1667, 0.1672], ["Si", 0.3333, 0.5, 0.1672], ["Si", 0.5, 0.8333, 0.1672], ["Si", 0.5, 0.3333, 0.1672], ["Si", 0.6667, 0.6667, 0.1672], ["Si", 0.8333, 0.0, 0.1672], ["Si", 0.6667, 0.1667, 0.1672], ["Si", 0.8333, 0.5, 0.1672], ["Si", 0.0, 0.8333, 0.1672], ["Si", 0.0, 0.3333, 0.1672], ["C", 1.0, 0.5, 0.1811], ["C", 0.1667, 0.8333, 0.1811], ["C", 0.0, 0.0, 0.1811], ["C", 0.1667, 0.3333, 0.1811], ["C", 0.3333, 0.6667, 0.1811], ["C", 0.3333, 0.1667, 0.1811], ["C", 0.5, 0.5, 0.1811], ["C", 0.6667, 0.8333, 0.1811], ["C", 0.5, 1.0, 0.1811], ["C", 0.6667, 0.3333, 0.1811], ["C", 0.8333, 0.6667, 0.1811], ["C", 0.8333, 0.1667, 0.1811], ["Si", 1.0, 0.5, 0.223], ["Si", 0.1667, 0.8333, 0.223], ["Si", 0.0, 0.0, 0.223], ["Si", 0.1667, 0.3333, 0.223], ["Si", 0.3333, 0.6667, 0.223], ["Si", 0.3333, 0.1667, 0.223], ["Si", 0.5, 0.5, 0.223], ["Si", 0.6667, 0.8333, 0.223], ["Si", 0.5, 1.0, 0.223], ["Si", 0.6667, 0.3333, 0.223], ["Si", 0.8333, 0.6667, 0.223], ["Si", 0.8333, 0.1667, 0.223], ["C", 0.1667, 0.6667, 0.2369], ["C", 0.3333, 0.0, 0.2369], ["C", 0.1667, 0.1667, 0.2369], ["C", 0.3333, 0.5, 0.2369], ["C", 0.5, 0.8333, 0.2369], ["C", 0.5, 0.3333, 0.2369], ["C", 0.6667, 0.6667, 0.2369], ["C", 0.8333, 0.0, 0.2369], ["C", 0.6667, 0.1667, 0.2369], ["C", 0.8333, 0.5, 0.2369], ["C", 0.0, 0.8333, 0.2369], ["C", 0.0, 0.3333, 0.2369], ["H", 0.1667, 0.6667, 0.2606], ["H", 0.3333, 0.0, 0.2606], ["H", 0.1667, 0.1667, 0.2606], ["H", 0.3333, 0.5, 0.2606], ["H", 0.5, 0.8333, 0.2606], ["H", 0.5, 0.3333, 0.2606], ["H", 0.6667, 0.6667, 0.2606], ["H", 0.8333, 0.0, 0.2606], ["H", 0.6667, 0.1667, 0.2606], ["H", 0.8333, 0.5, 0.2606], ["H", 0.0, 0.8333, 0.2606], ["H", 0.0, 0.3333, 0.2606], ["O", 0.8301, 0.0138, 0.9117], ["O", 0.8467, 0.1746, 0.6431], ["O", 0.3398, 0.8571, 0.8575], ["Ga", 0.3963, 0.4578, 0.7771], ["Ga", 0.7976, 0.2199, 0.8828], ["Ga", 0.3681, 0.8356, 0.9337], ["O", 0.8237, 0.4716, 0.75], ["O", 0.5734, 0.6786, 0.8692], ["Ga", 0.4967, 0.0148, 0.8435], ["O", 0.987, 0.4916, 0.6411], ["O", 0.478, 0.7311, 0.8157], ["O", 0.6599, 0.5015, 0.8538], ["Ga", 0.5117, 0.1865, 0.6663], ["Ga", 0.9367, 0.2281, 0.7682], ["O", 0.4666, 0.983, 0.8036], ["O", 0.3348, 0.6708, 0.962], ["O", 0.4156, 0.2977, 0.691], ["Ga", 0.3408, 0.1257, 0.7181], ["O", 0.0769, 0.2019, 0.7473], ["O", 0.3469, 0.1704, 0.9636], ["O", 0.8561, 0.0594, 0.792], ["O", 0.9898, 0.3001, 0.8993], ["O", 0.1501, 0.0615, 0.7001], ["O", 0.4796, 0.4977, 0.9633], ["Ga", 0.3609, 0.8496, 0.6657], ["O", 0.349, 0.0102, 0.6857], ["O", 0.2699, 0.2669, 0.7943], ["Ga", 0.486, 0.7331, 0.7281], ["Ga", 0.6239, 0.3317, 0.8343], ["Ga", 0.0125, 0.7705, 0.8116], ["O", 0.6655, 0.3372, 0.642], ["O", 0.025, 0.0033, 0.6434], ["O", 0.4411, 0.5548, 0.702], ["Hf", 0.1745, 0.0199, 0.9388], ["O", 0.1578, 0.3387, 0.962], ["O", 0.8401, 0.1624, 0.9627], ["Ga", 0.5563, 0.4712, 0.7112], ["Ga", 0.1789, 0.0063, 0.6629], ["Ga", 0.1639, 0.3172, 0.8832], ["O", 0.4515, 0.1695, 0.8453], ["O", 0.6566, 0.3308, 0.9643], ["O", 0.8455, 0.6518, 0.6439], ["Ga", 0.683, 0.4752, 0.7767], ["Hf", 0.181, 0.8399, 0.8799], ["Ga", 0.4922, 0.4833, 0.8831], ["O", 0.8369, 0.9024, 0.8617], ["O", 0.5188, 0.3575, 0.9065], ["O", 0.1385, 0.7173, 0.7908], ["O", 0.2942, 0.0664, 0.7566], ["O", 0.6569, 0.1718, 0.687], ["O", 0.0614, 0.171, 0.8489], ["O", 0.76, 0.1848, 0.7498], ["O", 0.1228, 0.1555, 0.9122], ["Hf", 0.3596, 0.7658, 0.7888], ["Hf", 0.5303, 0.2181, 0.931], ["O", 0.6244, 0.2909, 0.7946], ["O", 0.9688, 0.9269, 0.7523], ["Ga", 0.9933, 0.0472, 0.7195], ["O", 0.3404, 0.0105, 0.9164], ["O", 0.0254, 0.8563, 0.9123], ["O", 0.6761, 0.8652, 0.6433], ["O", 0.344, 0.1634, 0.6415], ["Hf", 0.2557, 0.1735, 0.836], ["Hf", 0.5536, 0.1047, 0.7655], ["O", 0.1684, 0.3517, 0.6479], ["Ga", 0.1451, 0.0895, 0.7708], ["Hf", 0.6892, 0.0049, 0.675], ["Ga", 0.9884, 0.1921, 0.9356], ["Ga", 0.8274, 0.4954, 0.6647], ["O", 0.874, 0.539, 0.9045], ["O", 0.499, 0.9943, 0.9621], ["O", 0.0085, 0.7108, 0.8517], ["O", 0.0287, 0.4034, 0.7851], ["Ga", 0.9134, 0.0023, 0.8262], ["Hf", 0.9854, 0.651, 0.9374], ["O", 0.4947, 0.8461, 0.6936], ["O", 0.7906, 0.347, 0.8548], ["O", 0.6669, 0.7833, 0.7408], ["O", 0.4631, 0.8848, 0.7528], ["Ga", 0.9723, 0.5313, 0.7779], ["O", 0.8573, 0.5889, 0.8006], ["O", 0.5409, 0.2156, 0.7319], ["O", 0.0189, 0.0269, 0.9644], ["O", 0.4928, 0.4937, 0.6427], ["O", 0.8572, 0.0552, 0.6985], ["O", 0.329, 0.6855, 0.6442], ["O", 0.0028, 0.5121, 0.964], ["O", 0.6717, 0.8548, 0.9641], ["Ga", 0.6591, 0.8765, 0.8819], ["O", 0.3195, 0.4739, 0.9055], ["O", 0.0831, 0.9784, 0.8096], ["O", 0.5333, 0.4527, 0.751], ["O", 0.8491, 0.6728, 0.9642], ["O", 0.7874, 0.8032, 0.8084], ["Ga", 0.8436, 0.5418, 0.866], ["O", 0.7154, 0.4694, 0.6978], ["Ga", 0.3538, 0.4243, 0.6704], ["Ga", 0.6083, 0.6737, 0.8275], ["Ga", 0.7904, 0.8757, 0.7702], ["O", 0.329, 0.357, 0.8589], ["O", 0.6762, 0.1674, 0.9153], ["Ga", 0.7509, 0.3216, 0.719], ["O", 0.5328, 0.8632, 0.9134], ["O", 0.1893, 0.722, 0.9151], ["O", 0.1615, 0.8477, 0.9644], ["O", 0.92, 0.4071, 0.6925], ["O", 0.1872, 0.8466, 0.6439], ["O", 0.3617, 0.6025, 0.7615], ["O", 0.6703, 0.0416, 0.8604], ["Ga", 0.9878, 0.3406, 0.6629], ["Ga", 0.9845, 0.9881, 0.8885], ["O", 0.5093, 0.0085, 0.6421], ["Ga", 0.3295, 0.5015, 0.945], ["Ga", 0.6806, 0.9986, 0.9393], ["O", 0.55, 0.5117, 0.8038], ["O", 0.1631, 0.0119, 0.8673]]}, "structure_after_r2scan": {"lattice_angstrom": [[9.228, 5.328, 0.0], [-9.228, 5.328, 0.0], [0.0, 0.0, 45.168]], "sites_fractional": [["Si", 0.9981, 0.4997, 0.6051], ["Si", 0.1678, 0.8316, 0.6067], ["Si", 0.0036, 0.9984, 0.6079], ["Si", 0.1696, 0.3357, 0.6081], ["Si", 0.3332, 0.6692, 0.608], ["Si", 0.3366, 0.166, 0.6052], ["Si", 0.5003, 0.4994, 0.6073], ["Si", 0.6686, 0.8348, 0.6076], ["Si", 0.5022, 0.9984, 0.6049], ["Si", 0.6665, 0.3326, 0.6054], ["Si", 0.8349, 0.6636, 0.6085], ["Si", 0.836, 0.1642, 0.6065], ["C", 0.1663, 0.6657, 0.5929], ["C", 0.3345, 0.9983, 0.5921], ["C", 0.1691, 0.1691, 0.5938], ["C", 0.3334, 0.5014, 0.5941], ["C", 0.5006, 0.8317, 0.5926], ["C", 0.5009, 0.3334, 0.5922], ["C", 0.6685, 0.6666, 0.5944], ["C", 0.8371, 0.9995, 0.5932], ["C", 0.6694, 0.1661, 0.5928], ["C", 0.8324, 0.4985, 0.5921], ["C", 0.0008, 0.8312, 0.5935], ["C", 0.0026, 0.3329, 0.5935], ["Si", 0.1667, 0.6669, 0.5511], ["Si", 0.3332, 0.9993, 0.5506], ["Si", 0.1669, 0.1676, 0.5514], ["Si", 0.333, 0.5002, 0.5516], ["Si", 0.4998, 0.8325, 0.5511], ["Si", 0.5002, 0.3335, 0.5508], ["Si", 0.6672, 0.6668, 0.5519], ["Si", 0.8341, 0.9996, 0.5514], ["Si", 0.6672, 0.1664, 0.5508], ["Si", 0.8329, 0.5001, 0.5507], ["Si", 0.9997, 0.8326, 0.5515], ["Si", 0.0009, 0.3329, 0.5511], ["C", 0.1667, 0.5, 0.5372], ["C", 0.3333, 0.8333, 0.5372], ["C", 0.1667, 1.0, 0.5372], ["C", 0.3333, 0.3333, 0.5372], ["C", 0.5, 0.6667, 0.5372], ["C", 0.5, 0.1667, 0.5372], ["C", 0.6667, 0.5, 0.5372], ["C", 0.8333, 0.8333, 0.5372], ["C", 0.6667, 1.0, 0.5372], ["C", 0.8333, 0.3333, 0.5372], ["C", 0.0, 0.6667, 0.5372], ["C", 0.0, 0.1667, 0.5372], ["Si", 0.1667, 0.5, 0.4952], ["Si", 0.3333, 0.8333, 0.4952], ["Si", 0.1667, 1.0, 0.4952], ["Si", 0.3333, 0.3333, 0.4952], ["Si", 0.5, 0.6667, 0.4952], ["Si", 0.5, 0.1667, 0.4952], ["Si", 0.6667, 0.5, 0.4952], ["Si", 0.8333, 0.8333, 0.4952], ["Si", 0.6667, 1.0, 0.4952], ["Si", 0.8333, 0.3333, 0.4952], ["Si", 0.0, 0.6667, 0.4952], ["Si", 0.0, 0.1667, 0.4952], ["C", 0.1667, 0.6667, 0.4813], ["C", 0.3333, 0.0, 0.4813], ["C", 0.1667, 0.1667, 0.4813], ["C", 0.3333, 0.5, 0.4813], ["C", 0.5, 0.8333, 0.4813], ["C", 0.5, 0.3333, 0.4813], ["C", 0.6667, 0.6667, 0.4813], ["C", 0.8333, 0.0, 0.4813], ["C", 0.6667, 0.1667, 0.4813], ["C", 0.8333, 0.5, 0.4813], ["C", 0.0, 0.8333, 0.4813], ["C", 0.0, 0.3333, 0.4813], ["Si", 0.1667, 0.6667, 0.4395], ["Si", 0.3333, 0.0, 0.4395], ["Si", 0.1667, 0.1667, 0.4395], ["Si", 0.3333, 0.5, 0.4395], ["Si", 0.5, 0.8333, 0.4395], ["Si", 0.5, 0.3333, 0.4395], ["Si", 0.6667, 0.6667, 0.4395], ["Si", 0.8333, 0.0, 0.4395], ["Si", 0.6667, 0.1667, 0.4395], ["Si", 0.8333, 0.5, 0.4395], ["Si", 0.0, 0.8333, 0.4395], ["Si", 0.0, 0.3333, 0.4395], ["C", 1.0, 0.5, 0.4257], ["C", 0.1667, 0.8333, 0.4257], ["C", 0.0, 0.0, 0.4257], ["C", 0.1667, 0.3333, 0.4257], ["C", 0.3333, 0.6667, 0.4257], ["C", 0.3333, 0.1667, 0.4257], ["C", 0.5, 0.5, 0.4257], ["C", 0.6667, 0.8333, 0.4257], ["C", 0.5, 1.0, 0.4257], ["C", 0.6667, 0.3333, 0.4257], ["C", 0.8333, 0.6667, 0.4257], ["C", 0.8333, 0.1667, 0.4257], ["Si", 1.0, 0.5, 0.3837], ["Si", 0.1667, 0.8333, 0.3837], ["Si", 0.0, 0.0, 0.3837], ["Si", 0.1667, 0.3333, 0.3837], ["Si", 0.3333, 0.6667, 0.3837], ["Si", 0.3333, 0.1667, 0.3837], ["Si", 0.5, 0.5, 0.3837], ["Si", 0.6667, 0.8333, 0.3837], ["Si", 0.5, 1.0, 0.3837], ["Si", 0.6667, 0.3333, 0.3837], ["Si", 0.8333, 0.6667, 0.3837], ["Si", 0.8333, 0.1667, 0.3837], ["C", 0.1667, 0.6667, 0.3698], ["C", 0.3333, 0.0, 0.3698], ["C", 0.1667, 0.1667, 0.3698], ["C", 0.3333, 0.5, 0.3698], ["C", 0.5, 0.8333, 0.3698], ["C", 0.5, 0.3333, 0.3698], ["C", 0.6667, 0.6667, 0.3698], ["C", 0.8333, 0.0, 0.3698], ["C", 0.6667, 0.1667, 0.3698], ["C", 0.8333, 0.5, 0.3698], ["C", 0.0, 0.8333, 0.3698], ["C", 0.0, 0.3333, 0.3698], ["H", 0.1667, 0.6667, 0.3461], ["H", 0.3333, 0.0, 0.3461], ["H", 0.1667, 0.1667, 0.3461], ["H", 0.3333, 0.5, 0.3461], ["H", 0.5, 0.8333, 0.3461], ["H", 0.5, 0.3333, 0.3461], ["H", 0.6667, 0.6667, 0.3461], ["H", 0.8333, 0.0, 0.3461], ["H", 0.6667, 0.1667, 0.3461], ["H", 0.8333, 0.5, 0.3461], ["H", 0.0, 0.8333, 0.3461], ["H", 0.0, 0.3333, 0.3461], ["Si", 0.997, 0.4993, 0.0001], ["Si", 0.1626, 0.8338, 0.0013], ["Si", 0.9989, 0.0018, 0.0007], ["Si", 0.1618, 0.3317, 0.9998], ["Si", 0.3316, 0.6681, 0.9997], ["Si", 0.3362, 0.1694, 0.0005], ["Si", 0.4966, 0.5003, 0.9989], ["Si", 0.6665, 0.8345, 0.9993], ["Si", 0.4979, 0.9968, 0.9996], ["Si", 0.6651, 0.3334, 0.9998], ["Si", 0.831, 0.6659, 0.9998], ["Si", 0.8325, 0.1645, 0.9998], ["C", 0.1654, 0.6676, 0.0136], ["C", 0.3329, 0.0002, 0.0136], ["C", 0.168, 0.1686, 0.0137], ["C", 0.329, 0.4997, 0.0132], ["C", 0.4979, 0.8322, 0.0137], ["C", 0.4997, 0.3354, 0.0138], ["C", 0.6641, 0.6661, 0.013], ["C", 0.8331, 0.0004, 0.0143], ["C", 0.6652, 0.1646, 0.0129], ["C", 0.8312, 0.499, 0.0141], ["C", 0.9973, 0.8344, 0.0143], ["C", 0.9971, 0.3321, 0.0135], ["Si", 0.1666, 0.6669, 0.0557], ["Si", 0.3335, 1.0, 0.0557], ["Si", 0.1672, 0.1673, 0.0557], ["Si", 0.3324, 0.4999, 0.0554], ["Si", 0.4994, 0.833, 0.0555], ["Si", 0.5, 0.3341, 0.0555], ["Si", 0.6661, 0.6663, 0.0551], ["Si", 0.8332, 0.9998, 0.0558], ["Si", 0.6665, 0.1659, 0.0553], ["Si", 0.8326, 0.4996, 0.0556], ["Si", 0.9991, 0.8335, 0.0559], ["Si", 0.9992, 0.3328, 0.0556], ["C", 0.1667, 0.5, 0.0696], ["C", 0.3333, 0.8333, 0.0696], ["C", 0.1667, 1.0, 0.0696], ["C", 0.3333, 0.3333, 0.0696], ["C", 0.5, 0.6667, 0.0696], ["C", 0.5, 0.1667, 0.0696], ["C", 0.6667, 0.5, 0.0696], ["C", 0.8333, 0.8333, 0.0696], ["C", 0.6667, 1.0, 0.0696], ["C", 0.8333, 0.3333, 0.0696], ["C", 0.0, 0.6667, 0.0696], ["C", 0.0, 0.1667, 0.0696], ["Si", 0.1667, 0.5, 0.1115], ["Si", 0.3333, 0.8333, 0.1115], ["Si", 0.1667, 1.0, 0.1115], ["Si", 0.3333, 0.3333, 0.1115], ["Si", 0.5, 0.6667, 0.1115], ["Si", 0.5, 0.1667, 0.1115], ["Si", 0.6667, 0.5, 0.1115], ["Si", 0.8333, 0.8333, 0.1115], ["Si", 0.6667, 1.0, 0.1115], ["Si", 0.8333, 0.3333, 0.1115], ["Si", 0.0, 0.6667, 0.1115], ["Si", 0.0, 0.1667, 0.1115], ["C", 0.1667, 0.6667, 0.1255], ["C", 0.3333, 0.0, 0.1255], ["C", 0.1667, 0.1667, 0.1255], ["C", 0.3333, 0.5, 0.1255], ["C", 0.5, 0.8333, 0.1255], ["C", 0.5, 0.3333, 0.1255], ["C", 0.6667, 0.6667, 0.1255], ["C", 0.8333, 0.0, 0.1255], ["C", 0.6667, 0.1667, 0.1255], ["C", 0.8333, 0.5, 0.1255], ["C", 0.0, 0.8333, 0.1255], ["C", 0.0, 0.3333, 0.1255], ["Si", 0.1667, 0.6667, 0.1672], ["Si", 0.3333, 0.0, 0.1672], ["Si", 0.1667, 0.1667, 0.1672], ["Si", 0.3333, 0.5, 0.1672], ["Si", 0.5, 0.8333, 0.1672], ["Si", 0.5, 0.3333, 0.1672], ["Si", 0.6667, 0.6667, 0.1672], ["Si", 0.8333, 0.0, 0.1672], ["Si", 0.6667, 0.1667, 0.1672], ["Si", 0.8333, 0.5, 0.1672], ["Si", 0.0, 0.8333, 0.1672], ["Si", 0.0, 0.3333, 0.1672], ["C", 1.0, 0.5, 0.1811], ["C", 0.1667, 0.8333, 0.1811], ["C", 0.0, 0.0, 0.1811], ["C", 0.1667, 0.3333, 0.1811], ["C", 0.3333, 0.6667, 0.1811], ["C", 0.3333, 0.1667, 0.1811], ["C", 0.5, 0.5, 0.1811], ["C", 0.6667, 0.8333, 0.1811], ["C", 0.5, 1.0, 0.1811], ["C", 0.6667, 0.3333, 0.1811], ["C", 0.8333, 0.6667, 0.1811], ["C", 0.8333, 0.1667, 0.1811], ["Si", 1.0, 0.5, 0.223], ["Si", 0.1667, 0.8333, 0.223], ["Si", 0.0, 0.0, 0.223], ["Si", 0.1667, 0.3333, 0.223], ["Si", 0.3333, 0.6667, 0.223], ["Si", 0.3333, 0.1667, 0.223], ["Si", 0.5, 0.5, 0.223], ["Si", 0.6667, 0.8333, 0.223], ["Si", 0.5, 1.0, 0.223], ["Si", 0.6667, 0.3333, 0.223], ["Si", 0.8333, 0.6667, 0.223], ["Si", 0.8333, 0.1667, 0.223], ["C", 0.1667, 0.6667, 0.2369], ["C", 0.3333, 0.0, 0.2369], ["C", 0.1667, 0.1667, 0.2369], ["C", 0.3333, 0.5, 0.2369], ["C", 0.5, 0.8333, 0.2369], ["C", 0.5, 0.3333, 0.2369], ["C", 0.6667, 0.6667, 0.2369], ["C", 0.8333, 0.0, 0.2369], ["C", 0.6667, 0.1667, 0.2369], ["C", 0.8333, 0.5, 0.2369], ["C", 0.0, 0.8333, 0.2369], ["C", 0.0, 0.3333, 0.2369], ["H", 0.1667, 0.6667, 0.2606], ["H", 0.3333, 0.0, 0.2606], ["H", 0.1667, 0.1667, 0.2606], ["H", 0.3333, 0.5, 0.2606], ["H", 0.5, 0.8333, 0.2606], ["H", 0.5, 0.3333, 0.2606], ["H", 0.6667, 0.6667, 0.2606], ["H", 0.8333, 0.0, 0.2606], ["H", 0.6667, 0.1667, 0.2606], ["H", 0.8333, 0.5, 0.2606], ["H", 0.0, 0.8333, 0.2606], ["H", 0.0, 0.3333, 0.2606], ["O", 0.8212, 0.9999, 0.9112], ["O", 0.8455, 0.1673, 0.6435], ["O", 0.3244, 0.834, 0.8572], ["Ga", 0.3858, 0.4296, 0.7777], ["Ga", 0.7874, 0.1966, 0.883], ["Ga", 0.3607, 0.8273, 0.9335], ["O", 0.8151, 0.442, 0.7504], ["O", 0.5618, 0.655, 0.8705], ["Ga", 0.4836, 0.9907, 0.8434], ["O", 0.9813, 0.4863, 0.6416], ["O", 0.4783, 0.7044, 0.8161], ["O", 0.6496, 0.4824, 0.8533], ["Ga", 0.5093, 0.1731, 0.6653], ["Ga", 0.9168, 0.19, 0.7687], ["O", 0.4571, 0.9531, 0.8036], ["O", 0.3303, 0.6655, 0.9621], ["O", 0.4063, 0.2873, 0.6918], ["Ga", 0.3353, 0.1112, 0.718], ["O", 0.0587, 0.1651, 0.7485], ["O", 0.3412, 0.161, 0.9634], ["O", 0.8383, 0.0205, 0.7926], ["O", 0.9805, 0.2835, 0.8993], ["O", 0.1419, 0.0405, 0.7006], ["O", 0.4757, 0.4937, 0.9631], ["Ga", 0.3579, 0.8412, 0.6655], ["O", 0.3471, 0.0007, 0.6853], ["O", 0.258, 0.2378, 0.7948], ["Ga", 0.479, 0.7167, 0.728], ["Ga", 0.6117, 0.3107, 0.8338], ["Ga", 0.9913, 0.738, 0.8111], ["O", 0.6622, 0.3303, 0.6422], ["O", 0.0233, 0.001, 0.6434], ["O", 0.4355, 0.5442, 0.7023], ["Hf", 0.1704, 0.0081, 0.9386], ["O", 0.1535, 0.3321, 0.9622], ["O", 0.8358, 0.1548, 0.9626], ["Ga", 0.55, 0.459, 0.7117], ["Ga", 0.1747, 0.9982, 0.6625], ["Ga", 0.1523, 0.2989, 0.8839], ["O", 0.4391, 0.1464, 0.8446], ["O", 0.6533, 0.3239, 0.9641], ["O", 0.8411, 0.6468, 0.6442], ["Ga", 0.6704, 0.4415, 0.7762], ["Hf", 0.1631, 0.8135, 0.8793], ["Ga", 0.4734, 0.4632, 0.885], ["O", 0.8222, 0.8761, 0.8624], ["O", 0.5078, 0.3384, 0.9065], ["O", 0.1244, 0.6826, 0.7918], ["O", 0.2872, 0.0428, 0.7562], ["O", 0.6542, 0.1598, 0.6868], ["O", 0.0448, 0.1399, 0.8504], ["O", 0.7437, 0.1518, 0.75], ["O", 0.115, 0.141, 0.9122], ["Hf", 0.3509, 0.7335, 0.7903], ["Hf", 0.5252, 0.2047, 0.9319], ["O", 0.6108, 0.259, 0.7945], ["O", 0.9584, 0.8915, 0.7528], ["Ga", 0.9802, 0.0128, 0.7202], ["O", 0.336, 0.9963, 0.9171], ["O", 0.0181, 0.8432, 0.9124], ["O", 0.6722, 0.8557, 0.6429], ["O", 0.3417, 0.1571, 0.6417], ["Hf", 0.2452, 0.1512, 0.8367], ["Hf", 0.5378, 0.0754, 0.7652], ["O", 0.1662, 0.3481, 0.6479], ["Ga", 0.1349, 0.0586, 0.7714], ["Hf", 0.6863, 0.9914, 0.6748], ["Ga", 0.9844, 0.1779, 0.9368], ["Ga", 0.8206, 0.4888, 0.6648], ["O", 0.8662, 0.5266, 0.9049], ["O", 0.4964, 0.9894, 0.9621], ["O", 0.9933, 0.6854, 0.8514], ["O", 0.0084, 0.3627, 0.7868], ["Ga", 0.9025, 0.9718, 0.8267], ["Hf", 0.9765, 0.6398, 0.938], ["O", 0.4911, 0.8357, 0.6936], ["O", 0.7748, 0.3235, 0.8556], ["O", 0.653, 0.7489, 0.7422], ["O", 0.4475, 0.8507, 0.7532], ["Ga", 0.9608, 0.4969, 0.7794], ["O", 0.8417, 0.5504, 0.8011], ["O", 0.533, 0.1936, 0.7319], ["O", 0.0162, 0.0217, 0.9642], ["O", 0.4902, 0.4879, 0.6429], ["O", 0.84, 0.0178, 0.7001], ["O", 0.3264, 0.6794, 0.644], ["O", 0.9989, 0.5051, 0.9643], ["O", 0.6691, 0.8481, 0.9642], ["Ga", 0.6467, 0.8543, 0.8825], ["O", 0.3079, 0.4573, 0.9064], ["O", 0.0739, 0.9519, 0.81], ["O", 0.5221, 0.4261, 0.751], ["O", 0.8434, 0.6665, 0.9643], ["O", 0.7859, 0.7669, 0.8093], ["Ga", 0.8296, 0.5177, 0.8666], ["O", 0.7099, 0.4573, 0.6982], ["Ga", 0.3507, 0.4154, 0.6702], ["Ga", 0.6031, 0.6385, 0.829], ["Ga", 0.7803, 0.8395, 0.771], ["O", 0.3137, 0.3354, 0.8596], ["O", 0.6687, 0.1518, 0.9156], ["Ga", 0.743, 0.3016, 0.7186], ["O", 0.524, 0.8472, 0.9138], ["O", 0.1803, 0.7082, 0.9154], ["O", 0.1552, 0.8385, 0.9644], ["O", 0.9165, 0.3933, 0.6933], ["O", 0.1832, 0.8401, 0.6437], ["O", 0.3472, 0.571, 0.763], ["O", 0.656, 0.018, 0.8608], ["Ga", 0.9852, 0.3363, 0.6625], ["Ga", 0.9744, 0.9731, 0.8883], ["O", 0.5068, 0.0022, 0.6419], ["Ga", 0.3231, 0.4953, 0.9457], ["Ga", 0.6733, 0.9878, 0.9394], ["O", 0.537, 0.4772, 0.8043], ["O", 0.1548, 0.9906, 0.8678]]}, "definitions": "The barrier for holes is the channel's valence edge less the insulator's, and that for electrons is the insulator's conduction edge less the channel's. By our own rule, the glass's valence edge passes over one filled level for every 20 anions, which in oxides usually puts it 0.2 to 0.7 eV under the highest, and with nitrogen can put it further. Its conduction edge passes over up to as many empty levels that are spread over fewer than ten atoms.", "run_times": ["r²SCAN and HSE06 on the channel's crystal (8 atoms): 8 s on 16 vCPUs (Intel Xeon).", "melt, quench and vibrations of the glass with PET-MAD, 6 runs (117 atoms): 2,492 to 3,789 s each on 4 vCPUs (AMD EPYC).", "r²SCAN relaxation of the glass in the DFT code, 6 runs (117 atoms): 137 to 521 s each on 16 vCPUs (AMD EPYC, Intel Xeon).", "levels of the glass in the DFT code, once with HSE06 and twice with dielectric-dependent PBE0, 6 runs (117 atoms): 489 to 868 s each on 16 vCPUs (AMD EPYC).", "melt and quench of the insulator on the channel with PET-MAD, 10 runs (284 atoms): 675 to 10,077 s each on 16 vCPUs (AMD EPYC, Intel Xeon).", "r²SCAN relaxation of the stack in the DFT code, 10 runs (380 atoms): 184 to 358 s each on 16 vCPUs (AMD EPYC, Intel Xeon)."]}